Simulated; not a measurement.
{"property": "formation energy and charge levels of a defect in a 2D semiconductor or insulator", "host": "monolayer MoS₂ (2H)", "formula": "MoS2", "defect": "an adatom of B", "symbol": "B_ad", "series": ["Adatoms on monolayer MoS₂, with what is put in changing", "Monolayers with B as an adatom, with the host changing"], "method": "Plane-wave PAW DFT in our DFT code, on a free-standing monolayer that repeats only in its plane, with no symmetry and no vibrations. r²SCAN+rVV10 made 110 rough relaxations in a cell of 48 sites at one k-point, from different sites, remade bonds, random moves and net spins, and from the lowest neutral shapes among 120 relaxations in the learned potential PET-MAD and in another. r²SCAN+rVV10 relaxed the lowest few at each charge in the main cell of 108 sites at Γ, and HSE06, which has no dispersion here, relaxed the lowest few of those, and each charge's shape at the next. r²SCAN+rVV10 also tried HSE06's lowest. rev-vdW-DF2 relaxed only r²SCAN+rVV10's lowest, or failing that HSE06's. Each of these three functionals has its own lattice, which is held. Forces were brought under 0.025 eV/Å. The charges from −2 to +2 were tried. The screened hybrid is a single point on HSE06's structure. It is r²SCAN with a share of exact exchange that follows the sheet's calculated screening, from 6% at short range to 100% at long range. Spin–orbit coupling is only in the values that name it, which are single points with any moment along the normal. Each listed charge's lowest state in the main cell was tested by our DFT code's search for lower electronic states. A charged cell is corrected to a lone defect by our own form of the dielectric-slab correction (after Komsa and others, Phys. Rev. X 4, 031044), with r²SCAN+rVV10's static polarisabilities and the far atoms' potentials.", "lab_check_and_known_error": "This kind missed its lab check for levels, sites and ionisation energies, and passed it for the type of doping. The levels were measured by tunnelling in Mo and W dichalcogenides on substrates, while these sheets are free, and are themselves uncertain by 0.1 to 0.35 eV. With spin–orbit shifts added, HSE06's one-electron levels missed 21 measured depths by 0.30 eV on average (14% of the gap, against a mark of 10%), mostly by being shallower, and ordered 87% of clearly different pairs rightly. Its charge transition levels missed 12 by 0.29 eV (15%), the screened hybrid's by 0.27 (14%), and both ordered only 55% rightly. HSE06 had the measured type of doping in 24 of 26 cases, and the site, shape or spin in 10 of 14, some of them measured on thicker crystals, and two hosts' ionisation energies missed by 3% on average. Before doubtful measurements were set aside those were 25 of 29, 10 of 15 and, for three hosts, 6%. No formation energy was checked against a measurement. In r²SCAN+rVV10, and mostly in Mo and W dichalcogenides, a cell about twice as large moved formation energies and levels by 0.02 eV on average (under 1% of the mean energy or gap), though a shallow carrier's can move by 0.2. In that functional VASP repeated 49 formation energies to 0.02 eV on average (0.7% of their mean size), and 99 levels to under 0.01 eV (0.3% of the gap). In 59 cases from across this kind, a search with three times the starts found an HSE06 state that was over 0.1 eV lower (4% of a typical gap) at 10 of 195 charges, by up to 0.85 eV, though at none in a Mo or W dichalcogenide.", "definitions": "A defect counts as named while its guests stay near their sites and no other atom leaves its own by most of a bond. Other defects of the same atoms, such as swaps, weren't searched in full. Charge transition levels are thermodynamic, between the lowest shapes and spins found at each charge, and include the weakly screened energy of charging a sheet in vacuum. Of the band gaps, only the screened hybrid's and G₀W₀'s have that energy too, so a level just beyond another method's edge (a negative depth) can be inside a free sheet's gap. The screened hybrid's depths can be a few tenths of an eV too large, as its gap is mostly wider than G₀W₀'s and lacks spin–orbit coupling. A substrate or a dielectric would narrow the gap, and make donors and acceptors shallower. A carrier spreads over the cell if its mean weight on the outer half of the atoms is over 60% of that on all. A charge that is only such a carrier isn't counted, and a method that doesn't hold a charge has no value for its levels. A defect that is positive at mid-gap acts as a donor, and one that is negative as an acceptor, while a neutral one may still be a deep trap. There two charges are given where a level lies within 0.1 eV, and a neutral defect's spread carrier counts as given up. The screening length is 2π times the in-plane polarisability. One-electron levels are Kohn–Sham eigenvalues above that method's valence band, aligned by the far atoms with no charge correction. They're among the ten bands on either side of the last filled one, less those that spread over the cell. Without spin or spin–orbit coupling each holds two electrons. HSE06's solid reservoirs have r²SCAN+rVV10's cells, which are scaled to its own minimum unless they hold layers, chains or molecules. In a limit that is rich in one of the host's elements, the monolayer sets the other's, and no further compound is considered. A method in which the monolayer is unstable against its elements has no such limits. Heights count from the bent sheet, and nearest atoms are in Å from the defect's middle, with z along the normal. Moments are Hirshfeld's. A small v is a vacancy.", "notes": ["In HSE06 and r²SCAN+rVV10 neutral B_ad is metastable, since the same atoms are lower as another defect, which is described at the end. No barrier between them was calculated, and no other neutral value is of that form.", "At the charge -2, HSE06 didn't hold a further electron at the defect.", "In the screened hybrid the charge +2 is stable over less than 0.15 eV, which is within the method's error.", "In HSE06 the charge -1 is stable over less than 0.15 eV, which is within the method's error."], "host_values": {"lattice_constants_Å": {"HSE06": [3.15], "r²SCAN+rVV10": [3.172], "rev-vdW-DF2": [3.17]}, "bonds_in_HSE06_Å": {"Mo–S": [2.39]}, "band_gap_eV": {"HSE06": 2.22, "screened hybrid": 2.75, "r²SCAN+rVV10": 1.77, "rev-vdW-DF2": 1.73, "r²SCAN+rVV10 with spin–orbit coupling": 1.73, "G₀W₀ from r²SCAN, on HSE06's structure": 2.49}, "valence_band_from_the_vacuum_eV": {"HSE06": -6.38, "screened hybrid": -6.66, "r²SCAN+rVV10": -6.16, "rev-vdW-DF2": -6.16, "r²SCAN+rVV10 with spin–orbit coupling": -6.12}, "static_screening_length_in_r²SCAN+rVV10_Å": 42.2, "formation_energy_eV_per_formula_unit": {"HSE06": -2.92, "r²SCAN+rVV10": -2.78, "rev-vdW-DF2": -2.68}}, "formation_energy_when_neutral_eV": {"caution": "Some of these results are doubtful; see the notes after them.", "from α-B": {"HSE06": 3.48, "r²SCAN+rVV10": 3.47, "rev-vdW-DF2": 3.46}, "notes_on_the_results": {"caution": ["At the charge 0 the same atoms were 0.6 eV lower as another defect, in HSE06, which isn't counted."]}}, "energy_released_as_the_free_neutral_atom_joins_the_sheet_eV": {"HSE06": 2.73, "r²SCAN+rVV10": 2.82, "rev-vdW-DF2": 2.73}, "charge_with_the_Fermi_level_at_mid_gap": {"HSE06": "+1 or 0", "screened hybrid": "+1 or 0", "r²SCAN+rVV10": "+1 or 0", "rev-vdW-DF2": "+1 or 0"}, "charges_stable_within_the_gap": {"HSE06": [1, 0, -1], "screened hybrid": [2, 1, 0, -1]}, "charge_transition_levels": [{"transition": "(+2/+1)", "from_the_vacuum_eV": {"HSE06": -6.63, "screened hybrid": -6.62, "r²SCAN+rVV10": -6.63, "rev-vdW-DF2": -6.75, "r²SCAN+rVV10 with spin–orbit coupling": -6.63}, "above_the_valence_band_eV": {"HSE06": -0.25, "screened hybrid": 0.04, "r²SCAN+rVV10": -0.47, "rev-vdW-DF2": -0.59, "r²SCAN+rVV10 with spin–orbit coupling": -0.51}, "below_the_conduction_band_eV": {"HSE06": 2.47, "screened hybrid": 2.71, "r²SCAN+rVV10": 2.24, "rev-vdW-DF2": 2.32, "r²SCAN+rVV10 with spin–orbit coupling": 2.23}}, {"transition": "(+1/0)", "caution": "Some of these results are doubtful; see the notes after them.", "from_the_vacuum_eV": {"HSE06": -5.33, "screened hybrid": -5.27, "r²SCAN+rVV10": -5.27, "rev-vdW-DF2": -5.24, "r²SCAN+rVV10 with spin–orbit coupling": -5.26}, "above_the_valence_band_eV": {"HSE06": 1.05, "screened hybrid": 1.39, "r²SCAN+rVV10": 0.89, "rev-vdW-DF2": 0.92, "r²SCAN+rVV10 with spin–orbit coupling": 0.86}, "below_the_conduction_band_eV": {"HSE06": 1.18, "screened hybrid": 1.37, "r²SCAN+rVV10": 0.87, "rev-vdW-DF2": 0.8, "r²SCAN+rVV10 with spin–orbit coupling": 0.87}, "notes_on_the_results": {"caution": ["At the charge 0 the same atoms were 0.6 eV lower as another defect, in HSE06, which isn't counted."]}}, {"transition": "(0/-1)", "caution": "Some of these results are doubtful; see the notes after them.", "from_the_vacuum_eV": {"HSE06": -4.23, "screened hybrid": -4.28, "r²SCAN+rVV10": -4.31, "rev-vdW-DF2": -4.32, "r²SCAN+rVV10 with spin–orbit coupling": -4.31}, "above_the_valence_band_eV": {"HSE06": 2.15, "screened hybrid": 2.38, "r²SCAN+rVV10": 1.85, "rev-vdW-DF2": 1.84, "r²SCAN+rVV10 with spin–orbit coupling": 1.82}, "below_the_conduction_band_eV": {"HSE06": 0.07, "screened hybrid": 0.37, "r²SCAN+rVV10": -0.09, "rev-vdW-DF2": -0.11, "r²SCAN+rVV10 with spin–orbit coupling": -0.09}, "notes_on_the_results": {"caution": ["At the charge 0 the same atoms were 0.6 eV lower as another defect, in HSE06, which isn't counted. At the charge -1 the same atoms were 1.2 eV lower as another defect, in r²SCAN+rVV10's rough search, which isn't counted."]}}], "agreement_of_the_methods": "HSE06, r²SCAN+rVV10 and rev-vdW-DF2 agree on the sign of the formation energy from the elements, and span 0.02 eV, or 1% of the largest. HSE06, screened hybrid, r²SCAN+rVV10 and rev-vdW-DF2 agree on its charge at mid-gap, though a level lies close to there. From the vacuum, the 4 functionals' (+2/+1) levels span 0.13 eV, or 6% of HSE06's gap. From the vacuum, the 4 functionals' (+1/0) levels span 0.09 eV, or 4% of HSE06's gap. From the vacuum, the 4 functionals' (0/-1) levels span 0.09 eV, or 4% of HSE06's gap.", "states": [{"charge": 2, "method": "HSE06", "net_spin_μB": 1, "structure": "One B lies 0.49 Å beyond the sheet's outer plane of atoms, in line with a site of Mo along the normal, with 3 S at 1.86 Å and 1 Mo at 2.15 Å.", "largest_moments_μB": ["B 0.28", "Mo 0.07", "Mo 0.07", "Mo 0.07", "Mo 0.07", "Mo 0.07", "Mo 0.07"], "Bader_charges_e": ["B +1.25"], "one_electron_levels_in_the_gap_eV": {"HSE06": ["0.14: up, filled, 45% on Mo, 39% on S, 17% on B", "1.71 (×2): up, empty, 61% on Mo, 35% on S", "2.16 (×2): up, empty, 56% on Mo, 42% on S", "1.03: down, empty, 46% on Mo, 36% on S, 18% on B", "1.83 (×2): down, empty, 61% on Mo, 36% on S", "2.21 (×2): down, empty, 56% on Mo, 42% on S"], "r²SCAN+rVV10 with spin–orbit coupling": ["0.06: filled", "0.63: empty", "1.17 (×2): empty", "1.26 (×2): empty", "1.59 (×2): empty", "1.65 (×2): empty"]}, "charge_correction_eV": 3.09, "nearest_atoms": ["B 0.00 0.00 2.07", "S 0.00 1.82 1.67", "S 1.57 -0.91 1.67", "S -1.57 -0.91 1.67", "Mo 0.00 0.00 -0.08"], "next_states_found": [{"higher_by_eV": {"HSE06": 0.13}, "net_spin_μB": 1, "structure": "One B lies 0.02 Å beyond the sheet's outer plane of atoms, in a hollow, with 3 S at 1.84 Å and 3 Mo at 2.42 Å."}]}, {"charge": 1, "method": "HSE06", "net_spin_μB": 0, "structure": "One B lies 0.44 Å beyond the sheet's outer plane of atoms, in line with a site of Mo along the normal, with 3 S at 1.85 Å and 1 Mo at 2.10 Å.", "Bader_charges_e": ["B +1.19"], "one_electron_levels_in_the_gap_eV": {"HSE06": ["0.62: filled, 46% on Mo, 36% on S, 18% on B", "1.95 (×2): empty, 61% on Mo, 36% on S"], "r²SCAN+rVV10 with spin–orbit coupling": ["0.52 (×2): filled", "1.42 (×4): empty"]}, "charge_correction_eV": 0.78, "nearest_atoms": ["B 0.00 0.00 2.01", "S 0.00 1.83 1.71", "S 1.58 -0.91 1.71", "S -1.58 -0.91 1.71", "Mo 0.00 0.00 -0.09"], "next_states_found": [{"higher_by_eV": {"HSE06": 0.43}, "net_spin_μB": 2, "structure": "One B lies 0.35 Å beyond the sheet's outer plane of atoms, in line with a site of Mo along the normal, with 3 S at 1.83 (×2) and 1.88 Å and 1 Mo at 2.16 Å."}]}, {"charge": 0, "method": "HSE06", "net_spin_μB": 1, "structure": "One B lies 0.09 Å beyond the sheet's outer plane of atoms, in line with a site of Mo along the normal, with 3 S at 1.84 (×2) and 1.91 Å and 1 Mo at 2.09 Å. Of the host's atoms, these have drawn apart: Mo–S from 2.39 to 2.99 Å (×2).", "largest_moments_μB": ["Mo 0.76"], "Bader_charges_e": ["B +1.21"], "one_electron_levels_in_the_gap_eV": {"HSE06": ["0.51: up, filled, 49% on Mo, 38% on S, 12% on B", "0.61: up, filled, 64% on Mo, 34% on S", "2.20: up, empty, 57% on Mo, 37% on S, 6% on B", "0.64: down, filled, 47% on Mo, 38% on S, 15% on B"], "r²SCAN+rVV10 with spin–orbit coupling": ["0.55: filled", "0.65: filled", "0.82: filled", "1.60: empty", "1.70: empty"]}, "nearest_atoms": ["B 0.00 0.00 1.59", "S -0.15 1.82 1.79", "S 1.50 -1.04 1.79", "S -1.65 -0.95 1.40", "Mo -0.24 -0.14 -0.48", "Mo 2.99 -0.08 0.01", "Mo 1.42 2.63 0.01", "S 3.00 1.73 1.55", "Mo -1.74 2.62 -0.02", "Mo 1.40 -2.82 -0.02"], "next_states_found": [{"higher_by_eV": {"HSE06": 0.18}, "net_spin_μB": 1, "structure": "One B lies 1.50 Å from the sheet's middle plane, bridging two atoms, with 2 S at 1.73 and 1.81 Å and 2 Mo at 2.07 and 2.58 Å. Of the host's atoms, these have drawn apart: Mo–S from 2.39 to 3.38 Å. The sheet bends by 0.2 Å across the cell."}, {"higher_by_eV": {"HSE06": 0.48}, "net_spin_μB": 3, "structure": "One B lies 0.24 Å beyond the sheet's outer plane of atoms, in line with a site of Mo along the normal, with 3 S at 1.84 Å and 1 Mo at 2.19 Å."}]}, {"charge": -1, "method": "HSE06", "net_spin_μB": 2, "structure": "One B lies 0.07 Å beyond the sheet's outer plane of atoms, in line with a site of Mo along the normal, with 3 S at 1.85 Å and 1 Mo at 2.11 Å. Of the host's atoms, these have drawn apart: Mo–S from 2.39 to 2.90 Å and Mo–S from 2.39 to 2.91 Å (×2).", "largest_moments_μB": ["Mo 1.29", "S 0.06", "S 0.06", "S 0.06", "Mo 0.05", "Mo 0.05", "Mo 0.05"], "Bader_charges_e": ["B +1.22"], "one_electron_levels_in_the_gap_eV": {"HSE06": ["0.82: up, filled, 46% on Mo, 38% on S, 16% on B", "1.15 (×2): up, filled, 64% on Mo, 34% on S", "0.11: down, filled, 53% on Mo, 44% on S", "1.00: down, filled, 42% on Mo, 38% on S, 20% on B"], "r²SCAN+rVV10 with spin–orbit coupling": ["0.08: filled", "0.83: filled", "0.96: filled", "1.23 (×2): filled"]}, "charge_correction_eV": 0.77, "nearest_atoms": ["B 0.00 0.00 1.55", "S 0.00 1.85 1.67", "S 1.60 -0.92 1.68", "S -1.60 -0.92 1.68", "Mo 0.00 0.00 -0.56", "Mo 1.58 -2.74 -0.05", "Mo -1.58 -2.74 -0.05", "Mo 3.16 0.00 -0.05", "Mo -3.16 0.00 -0.05", "Mo -1.58 2.74 -0.05", "Mo 1.58 2.74 -0.05", "S -3.14 1.82 1.50", "S 0.00 -3.63 1.50", "S 3.14 1.82 1.50"], "next_states_found": [{"higher_by_eV": {"HSE06": 0.06}, "net_spin_μB": 0, "structure": "One B lies 1.53 Å from the sheet's middle plane, in line with a site of Mo along the normal, with 3 S at 1.82 and 1.91 (×2) Å and 1 Mo at 2.05 Å. Of the host's atoms, these have drawn together: Mo–Mo from 3.15 to 2.78 Å (×2). Of the host's atoms, these have drawn apart: Mo–S from 2.39 to 3.36 Å."}, {"higher_by_eV": {"HSE06": 0.15}, "net_spin_μB": 2, "structure": "One S lies 0.88 Å outwards and 0.50 Å sideways from a site of S, with 1 B at 1.74 Å and 1 Mo at 2.62 Å. From it, that site's other neighbours are 2 Mo at 3.24 and 3.42 Å. One B lies 1.00 Å sideways from a site of S, with 2 S at 1.74 and 1.88 Å and 2 Mo at 2.16 and 2.43 Å. Of the host's atoms, these have drawn apart: Mo–S from 2.39 to 2.88 Å."}]}], "lowest_neutral_shapes_of_the_search": [{"method": "r²SCAN+rVV10, roughly, in the small cell", "above_the_lowest_eV": 0.0, "net_spin_μB": 1, "structure": "One B lies 0.15 Å beyond the sheet's outer plane of atoms, in line with a site of Mo along the normal, with 3 S at 1.84 (×2) and 1.91 Å and 1 Mo at 2.11 Å. Of the host's atoms, these have drawn apart: Mo–S from 2.40 to 2.96 Å and Mo–S from 2.40 to 2.98 Å."}, {"method": "r²SCAN+rVV10, roughly, in the small cell", "above_the_lowest_eV": 0.13, "net_spin_μB": 1, "structure": "One B lies 1.50 Å from the sheet's middle plane, bridging two atoms, with 2 S at 1.73 and 1.82 Å and 2 Mo at 2.07 and 2.59 Å. Of the host's atoms, these have drawn apart: Mo–S from 2.40 to 3.39 Å."}, {"method": "r²SCAN+rVV10, roughly, in the small cell", "above_the_lowest_eV": 0.43, "net_spin_μB": 1, "structure": "One B lies 0.17 Å beyond the sheet's outer plane of atoms, in a hollow, with 3 S at 1.82 (×2) and 1.85 Å and 3 Mo at 2.49, 2.53 and 2.55 Å."}], "the_same_neutral_atoms_as_another_defect": {"lower_by_eV": {"HSE06": 0.56, "r²SCAN+rVV10": 0.62}, "method": "HSE06", "net_spin_μB": 1, "structure": "One S lies 1.14 Å outwards and 0.71 Å sideways from a site of S, with 1 B at 1.67 Å and 1 Mo at 2.74 Å. From it, that site's other neighbours are 2 Mo at 3.58 Å. One B lies 0.19 Å inwards and 0.29 Å sideways from a site of S, with 1 S at 1.67 Å and 3 Mo at 2.22 (×2) and 2.40 Å."}, "run_times": ["r²SCAN+rVV10 single point in our DFT code (48 atoms): 16 s on 4 vCPUs (AMD EPYC).", "r²SCAN+rVV10 rough relaxations of the search, up to eight in turn, in our DFT code, 22 runs (49 atoms): 68 to 3,703 s each on 4 vCPUs (AMD EPYC, Intel Xeon).", "relaxations with a learned potential, and not DFT (49 atoms): 5 s on one shared H100.", "relaxations with the learned potential PET-MAD, and not DFT (49 atoms): 114 s on 16 vCPUs (AMD EPYC).", "r²SCAN+rVV10 single point in our DFT code, 6 runs (108 to 109 atoms): 25 to 143 s each on 16 vCPUs (AMD EPYC, Intel Xeon).", "r²SCAN+rVV10 relaxation in our DFT code, 13 runs (109 atoms): 45 to 317 s each on 16 vCPUs (AMD EPYC, AMD EPYC 9755, AMD EPYC 9R45, Intel Xeon).", "HSE06 single point in our DFT code (108 atoms): 13 s on one H200.", "HSE06 relaxation in our DFT code, 12 runs (109 atoms): 129 to 809 s each on 16 vCPUs (AMD EPYC, Intel Xeon).", "r²SCAN+rVV10 search for a lower electronic state in our DFT code, 6 runs (109 atoms): 149 to 1,056 s each on 16 vCPUs (AMD EPYC, Intel Xeon).", "HSE06 search for a lower electronic state in our DFT code, 6 runs (109 atoms): 29 to 41 s each on one H100.", "HSE06 relaxation in our DFT code, 4 runs (109 atoms): 22 to 34 s each on one H100.", "screened hybrid single point in our DFT code (108 atoms): 22 s on one H200.", "screened hybrid single point with a search for a lower electronic state in our DFT code, 4 runs (109 atoms): 50 to 71 s each on one H100.", "rev-vdW-DF2 single point in our DFT code (108 atoms): 21 s on 16 vCPUs (AMD EPYC).", "rev-vdW-DF2 relaxation with a search for a lower electronic state in our DFT code, 4 runs (109 atoms): 45 to 361 s each on 16 vCPUs (AMD EPYC, Intel Xeon).", "r²SCAN+rVV10 spin–orbit single point in our DFT code (108 atoms): 10 s on one H200.", "r²SCAN+rVV10 spin–orbit single point with a search for a lower electronic state in our DFT code, 4 runs (109 atoms): 26 to 32 s each on one H100."]}